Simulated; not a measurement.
{"material": "amorphous Zn₄₆In₃₄Zr₂₀ oxide", "family": "amorphous oxide semiconductors", "design": {"base": "Zn", "second": "In", "second_percent": 34, "third": "Zr", "third_percent": 20, "fourth": null, "fourth_percent": 0}, "nominal_atomic_percent": {"In": 14.35, "O": 57.81, "Zn": 19.41, "Zr": 8.44}, "method": "One cell of this glass, which learned potentials quenched from the melt and DFT then relaxed. One cell's values scatter about the glass's. Springs kept the hot anions from pairing. So fast a quench leaves more disorder than a real glass has, and the composition may really crystallise or unmix. VASP then calculated the cells in r²SCAN+rVV10 at one k-point, without spin. A cell counts as relaxed if no force is over 0.15 eV/Å. A learned potential proposes how the ions follow a strain or a field, and directions in which it slides are pinned. That can leave one cell's modulus a fifth too high. The moduli are Voigt's averages, an upper bound. Neighbours are counted within 1.32 times the cation's usual distance to its three nearest anions, and their means are over the cations. The mean bond length averages each kind of bond's median. The formation energy is from the elements' crystals and molecules, whose runs had their own cutoff and k-meshes, with no correction. The electrons' responses are plain r²SCAN's. The spectrum is of independent electrons on a finer mesh, with the empty bands raised by HSE06's shift. Tauc's line is fitted where α is 30,000 to 200,000 per cm, and no gap is given where it ends well below the cells' lowest transitions. The index is at 633 nm, from ε∞ in a finite field, with that spectrum's dispersion.", "check_against_measurements": {"summary": "Against measurements on dense films and bulk glasses of oxides and oxynitrides, this method's mean error, and its root-mean-square error in a change, were: density 1% low and 5% (45 cases); Young's modulus 18% low and 21% (29 cases); index 1% high and 3% (34 cases); dielectric constant κ 3% low and 37% (76 cases); Tauc gap 13% low and 23% (31 cases, and 1 with no value). Over amorphous materials of all sorts, they were 1% high and 2% for 50 bond lengths, and 1% high and 13% for 53 coordination numbers. No formation energy or thermal conductivity was compared.", "properties": {"density": {"bar": "met", "least_change_taken_as_resolved": "12%"}, "Young's modulus": {"bar": "missed, with an error in a change of 21% (23% among films), against a bar of 11% and 64% for predicting no change", "least_change_taken_as_resolved": "26%"}, "refractive index": {"bar": "missed, with an error in a change of 4.1% among films, against a bar of 3.5% and 19% for predicting no change", "least_change_taken_as_resolved": "7%"}, "dielectric constant κ": {"bar": "missed, with an error in a change of 37% (45% among films), against a bar of 15% and 90% for predicting no change", "least_change_taken_as_resolved": "57%"}, "mean bond length": {"bar": "missed, with an error in a change of 2.7% among films, against a bar of 2% and 22% for predicting no change", "least_change_taken_as_resolved": "4%"}, "mean coordination number": {"bar": "missed, with an error in a change of 13% (15% among films), against a bar of 10% and 69% for predicting no change", "least_change_taken_as_resolved": "17%"}}}, "atoms_in_the_cell": {"In": 14, "O": 58, "Zn": 19, "Zr": 9}, "density_g_per_cm3": 5.949, "youngs_modulus_gpa": 107.007, "mean_coordination": 5.048, "mean_bond_length_angstrom": 2.074, "formation_energy_ev_per_atom": -2.192, "bulk_modulus_gpa": 102.212, "shear_modulus_gpa": 40.364, "failures": [], "structure_from_the_learned_potential": {"cubic_cell_side_angstrom": 10.876, "positions_angstrom": {"In": [[1.549, 8.142, 3.341], [5.762, 3.69, 6.928], [6.688, 9.276, 5.972], [2.192, 10.096, 0.157], [8.884, 7.331, 9.204], [4.455, 10.028, 2.863], [6.22, 1.809, 3.698], [9.236, 5.128, 6.728], [4.791, 1.346, 0.257], [7.522, 8.089, 2.862], [6.762, 5.157, 4.353], [3.975, 8.807, 8.09], [1.369, 10.262, 5.899], [8.364, 1.629, 6.677]], "O": [[9.802, 3.587, 1.944], [4.394, 6.359, 0.001], [3.566, 5.129, 2.725], [3.58, 0.468, 9.694], [8.091, 7.95, 7.257], [10.334, 6.656, 5.634], [8.171, 1.112, 3.251], [3.18, 10.405, 7.072], [7.234, 2.855, 8.201], [4.496, 3.334, 10.612], [0.153, 9.255, 4.405], [3.318, 8.638, 10.16], [5.804, 6.986, 3.819], [7.295, 6.08, 9.344], [9.416, 1.033, 8.486], [5.57, 10.496, 4.596], [0.785, 6.202, 2.722], [4.173, 2.029, 3.908], [5.877, 8.74, 9.031], [7.266, 5.37, 6.346], [1.422, 4.59, 6.348], [3.411, 8.198, 2.489], [1.862, 2.882, 8.985], [8.442, 6.212, 3.111], [2.623, 7.143, 8.025], [0.16, 9.187, 7.224], [0.514, 0.196, 10.34], [5.087, 5.128, 8.295], [8.287, 9.124, 4.602], [7.022, 2.689, 5.429], [1.727, 2.943, 1.206], [6.487, 5.901, 1.245], [2.355, 7.322, 5.202], [4.347, 2.128, 6.885], [10.049, 3.189, 10.145], [1.332, 1.395, 6.749], [5.188, 7.9, 6.539], [9.02, 9.289, 9.79], [7.148, 3.75, 2.912], [6.691, 0.686, 10.257], [10.0, 1.142, 5.234], [3.22, 0.328, 1.561], [9.932, 3.235, 7.147], [1.688, 3.094, 3.947], [8.768, 9.56, 1.998], [5.803, 0.681, 1.948], [10.416, 6.084, 8.272], [9.556, 6.182, 0.218], [9.066, 1.023, 0.506], [5.842, 8.683, 1.671], [0.777, 8.724, 1.206], [0.2, 0.747, 2.522], [1.52, 5.515, 10.694], [4.802, 4.845, 5.311], [9.822, 4.102, 4.734], [7.333, 3.677, 0.037], [2.662, 10.626, 4.271], [7.227, 10.82, 7.172]], "Zn": [[1.708, 4.486, 2.395], [2.279, 1.349, 3.03], [7.549, 0.172, 1.355], [9.577, 8.427, 6.05], [7.261, 10.114, 8.972], [4.119, 0.677, 5.454], [3.586, 3.808, 4.264], [6.391, 6.718, 7.667], [0.387, 6.85, 0.898], [5.262, 8.43, 10.755], [10.063, 9.836, 0.542], [4.231, 6.745, 5.299], [10.399, 10.259, 8.687], [8.877, 2.891, 3.578], [2.738, 6.748, 9.896], [0.069, 2.312, 8.566], [10.192, 5.81, 3.869], [2.599, 3.761, 10.55], [10.726, 4.946, 9.832]], "Zr": [[4.664, 6.603, 2.066], [8.121, 2.124, 9.817], [0.499, 2.936, 5.585], [5.773, 4.958, 10.166], [10.764, 2.075, 0.962], [2.966, 1.468, 8.087], [8.266, 4.919, 1.351], [1.268, 6.497, 6.715], [9.677, 10.69, 3.67]]}}, "structure_relaxed_by_dft": {"cubic_cell_side_angstrom": 10.868, "positions_angstrom": {"In": [[1.552, 8.159, 3.341], [5.749, 3.705, 6.923], [6.688, 9.271, 5.961], [2.175, 10.096, 0.15], [8.883, 7.322, 9.199], [4.454, 10.006, 2.852], [6.203, 1.809, 3.695], [9.224, 5.123, 6.735], [4.784, 1.341, 0.261], [7.522, 8.071, 2.853], [6.757, 5.142, 4.351], [3.975, 8.808, 8.084], [1.372, 10.245, 5.899], [8.347, 1.634, 6.669]], "O": [[9.8, 3.578, 1.953], [4.41, 6.381, 10.863], [3.571, 5.103, 2.723], [3.568, 0.473, 9.689], [8.091, 7.971, 7.262], [10.322, 6.644, 5.633], [8.153, 1.104, 3.262], [3.184, 10.408, 7.059], [7.223, 2.867, 8.199], [4.502, 3.332, 10.603], [0.14, 9.245, 4.419], [3.31, 8.646, 10.146], [5.802, 6.974, 3.816], [7.318, 6.038, 9.311], [9.395, 1.016, 8.472], [5.573, 10.486, 4.582], [0.792, 6.214, 2.719], [4.158, 2.015, 3.919], [5.882, 8.714, 9.019], [7.255, 5.385, 6.342], [1.414, 4.595, 6.348], [3.407, 8.177, 2.476], [1.859, 2.894, 8.97], [8.445, 6.197, 3.102], [2.636, 7.139, 8.016], [0.195, 9.14, 7.236], [0.515, 0.233, 10.317], [5.063, 5.132, 8.298], [8.282, 9.114, 4.593], [7.011, 2.707, 5.42], [1.735, 2.932, 1.204], [6.495, 5.896, 1.242], [2.347, 7.332, 5.197], [4.356, 2.128, 6.877], [10.043, 3.183, 10.138], [1.325, 1.387, 6.755], [5.178, 7.912, 6.527], [9.018, 9.277, 9.785], [7.138, 3.739, 2.9], [6.681, 0.682, 10.24], [9.989, 1.126, 5.238], [3.218, 0.317, 1.557], [9.924, 3.231, 7.156], [1.676, 3.093, 3.944], [8.754, 9.555, 1.998], [5.795, 0.681, 1.947], [10.423, 6.09, 8.267], [9.555, 6.176, 0.209], [9.061, 1.016, 0.51], [5.838, 8.665, 1.673], [0.771, 8.738, 1.208], [0.21, 0.739, 2.514], [1.528, 5.513, 10.701], [4.79, 4.848, 5.31], [9.808, 4.094, 4.741], [7.332, 3.672, 0.041], [2.656, 10.579, 4.251], [7.178, 10.836, 7.159]], "Zn": [[1.701, 4.49, 2.391], [2.279, 1.342, 3.026], [7.534, 0.167, 1.354], [9.578, 8.417, 6.032], [7.255, 10.102, 8.954], [4.115, 0.653, 5.459], [3.571, 3.801, 4.277], [6.376, 6.728, 7.667], [0.383, 6.86, 0.896], [5.256, 8.419, 10.748], [10.037, 9.855, 0.535], [4.227, 6.753, 5.294], [10.394, 10.24, 8.669], [8.865, 2.881, 3.586], [2.738, 6.752, 9.894], [0.069, 2.284, 8.567], [10.197, 5.806, 3.87], [2.606, 3.766, 10.542], [10.732, 4.94, 9.817]], "Zr": [[4.66, 6.589, 2.066], [8.109, 2.12, 9.813], [0.499, 2.943, 5.592], [5.777, 4.954, 10.159], [10.77, 2.072, 0.953], [2.971, 1.479, 8.081], [8.279, 4.913, 1.35], [1.26, 6.508, 6.723], [9.667, 10.681, 3.669]]}}, "run_times": ["melt and quench on the learned potential PET-MAD-S 1.6 (with VASP's single points, to correct its pressure), 6 runs (97 to 100 atoms): 2,631 to 5,432 s each on 16 vCPUs (AMD EPYC, Intel Xeon).", "r²SCAN+rVV10 relaxation in VASP, 6 runs (97 to 100 atoms): 807 to 3,329 s each on 16 vCPUs (AMD EPYC, Intel Xeon).", "r²SCAN response to a field in VASP, 4 runs (97 to 100 atoms): 1,747 to 3,226 s each on 16 vCPUs (AMD EPYC, Intel Xeon).", "r²SCAN+rVV10 force constants in VASP, 4 runs (97 to 100 atoms): 1,683 to 1,923 s each on 16 vCPUs (AMD EPYC, Intel Xeon).", "r²SCAN+rVV10 elastic constants in VASP, 6 runs (97 to 100 atoms): 2,954 to 6,740 s each on 16 vCPUs (AMD EPYC).", "HSE06 levels in VASP, 4 runs (97 to 100 atoms): 231 to 437 s each on 16 vCPUs (AMD EPYC, Intel Xeon).", "r²SCAN optical spectrum in VASP, 4 runs (97 to 100 atoms): 1,353 to 1,986 s each on 16 vCPUs (AMD EPYC, Intel Xeon)."]}